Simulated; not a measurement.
{"formula": "BaCdPF", "space_group": "P4/nmm", "property": "effective masses", "method": {"name": "r²SCAN without spin–orbit coupling or phonons, as the bare bands' conductivity masses, averaged over each edge's carriers at 300 K", "program": "The DFT code and BoltzTraP2 26.3.1", "known_error": "In our tests against HSE06 with spin–orbit coupling, r²SCAN's mean masses were 8% off for the electrons of 12 semiconductors and 13% off for the holes of nine, which were mostly too light."}, "notes": ["A carrier's mass is the harmonic mean over directions.", "The distance to the next band is the least at one k-point, among the states within 0.1 eV of the edge.", "Spin–orbit coupling splits a degenerate valence top, and can make the holes' density-of-states mass lighter.", "Values are capped at 50 mₑ. A heavier mass is only rough, and the interpolation's noise can make it far too light.", "The remaining notes are on the crystal's structure and ground state.", "The gap in r²SCAN is typically 20 to 30% too narrow, by our tests."], "structure": {"origin_choice": 2, "cell": {"a": 4.347, "c": 9.529}, "sites": [["Ba", "2c", 0.25, 0.25, 0.3419], ["Cd", "2a", 0.75, 0.25, 0], ["P", "2c", 0.25, 0.25, 0.831], ["F", "2b", 0.75, 0.25, 0.5]], "relaxed_in": "r²SCAN", "starting_structure": "a calculated one from the Materials Project"}, "values": {"electron_mass_mₑ": 0.3, "electron_masses_by_direction_mₑ": {"in the ab plane": 0.21, "along c": 1.5}, "electron_density_of_states_mass_mₑ": 0.39, "effective_density_of_conduction_states_at_300_K_per_cm3": 6.2e+18, "conduction_bottom_at": "Γ", "distance_to_the_next_conduction_band_eV": 0.5, "hole_mass_mₑ": 0.63, "hole_masses_by_direction_mₑ": {"in the ab plane": 0.42, "along c": "over 50"}, "hole_density_of_states_mass_mₑ": 2.9, "effective_density_of_valence_states_at_300_K_per_cm3": 1.2e+20, "valence_top_at": "Γ", "distance_to_the_next_valence_band_eV": 0.0}, "ground_state": {"method": "r²SCAN", "program": "dft", "energy_above_hull_meV_per_atom": 0, "magnetic_order": "none"}, "notes_on_the_results": {"notes": ["Holes, whose edge lies at Γ: 0.42 mₑ in the ab plane and 89 along c, with a harmonic mean of 0.63. Their density-of-states mass, with all bands and valleys, is 2.89 mₑ. Two bands meet at the edge."]}, "run_times": {"this_property": ["r²SCAN single point with band energies, 3 runs (8 atoms, 64 k-points): from 6 s (bands at 1 k-point) to 16 s (bands at 111 k-points) on 4 vCPUs (AMD EPYC), summing to 31 s.", "r²SCAN single point with band energies, 4 runs (8 atoms, 64 k-points): from 6 s to 8 s (both of those: bands at 320 k-points) on 16 vCPUs (AMD EPYC), summing to 29 s.", "BoltzTraP2, band interpolation and Boltzmann transport (8 atoms, 3 bands, 627 irreducible k-points): 15 s on 4 vCPUs (AMD EPYC).", "Together these used 11 vCPU-minutes."]}}